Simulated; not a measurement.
{"formula": "Rb2CaMgSb2", "space_group": "P-4m2", "property": "refractive index and optical absorption", "method": {"name": "r²SCAN+rVV10 by independent particles, moved to HSE06's gap, without excitons, local fields, phonons or spin–orbit coupling", "program": "dft", "known_error": "In our tests on 54 crystals with direct gaps over 1.2 eV, it missed the refractive index measured below the gap by 3% on average, while Abbe numbers were about a quarter too high, and absorption near the edge was often only half the measured."}, "notes": ["If p, d or f levels of Sb form a band edge, spin–orbit coupling mixes them, which can shrink the spread between polarisations.", "The onsets share the error of HSE06's gap. In our tests on 150 semiconductors to which it gave 1 to 4 eV, HSE06 missed the measured gap by 0.3 eV on average, and was up to about 1 eV too narrow in ionic ones.", "The remaining notes are on the crystal's structure and ground state.", "The gap in r²SCAN+rVV10 is typically 20 to 30% too narrow, by our tests.", "With spin–orbit coupling a gap in r²SCAN+rVV10 is usually too narrow, so it needn't be nearer the real one than the gap without."], "caution": "Some of these results are doubtful; see the notes after them.", "values": {"refractive_index_at_long_wavelengths": 2.58, "electronic_permittivity": 6.65, "refractive_index_at_589_nm": 3.08, "refractive_index_at_589_nm_by_polarisation": {"across c": 3.1, "along c": 3.04}, "birefringence_at_long_wavelengths": 0.041, "birefringence_at_589_nm": 0.062, "abbe_number": null, "onset_of_direct_absorption_at_1_per_μm_eV": 1.98, "onset_above_band_gap_eV": 0.13, "onset_of_direct_absorption_at_10_per_μm_eV": 2.7, "direct_absorption_at_589_nm_per_μm": 1.6, "efficiency_of_an_ideal_solar_cell_0.5_μm_thick_by_direct_absorption_percent": 21.0}, "structure": {"cell": {"a": 5.09, "c": 8.496}, "sites": [["Rb", "2g", 0, 0.5, 0.3589], ["Ca", "1a", 0, 0, 0], ["Mg", "1b", 0.5, 0.5, 0], ["Sb", "2g", 0, 0.5, 0.8025]], "relaxed_in": "r²SCAN+rVV10", "starting_structure": "a calculated one from the Open Quantum Materials Database"}, "ground_state": {"method": "r²SCAN+rVV10", "program": "dft", "energy_above_hull_meV_per_atom": 6, "magnetic_order": "none"}, "notes_on_the_results": {"notes": ["Every transition is moved up by 0.19 eV, which makes the least direct gap 1.90 eV, as in HSE06. The band gap in HSE06 is 1.84 eV, and without phonons nothing is absorbed between the two.", "The transition across r²SCAN+rVV10's least direct gap, at Γ, is allowed: its Kane energy 2|p|²/m is 3.67 eV, as a mean over polarisations (5.5 across c and 0.00 along c). That is summed over the 2 transitions within about 0.03 eV of the lowest.", "Some polarisation reaches 1 per μm at 1.94 eV, and at 2.22 eV all of them do, a spread of 0.28 eV. By axis, it is first reached at 1.94 eV across c and 2.22 eV along c.", "Up to 9 eV, the mean ε₂, smoothed by 0.1 eV, has a peak of 14 at 3.7 eV.", "Light of 589 nm lies above the direct gap, so the index there is the real part of a complex one, which we haven't tested and which can change fast with the wavelength. The mean index rises by 0.4798 from 656 to 486 nm, for an Abbe number of 4.3, which doesn't count, since the crystal absorbs at or near those wavelengths.", "Sunlight (AM1.5G) offers 18.4 mA/cm² above the band gap of 1.84 eV, of which a film 500 nm thick on a mirror, with no reflection at its front, absorbs 14.8 by direct transitions. With only the radiative loss of a perfect absorber with that gap, a film's efficiency would be 21.0%.", "Spin–orbit coupling, which is left out, narrows the least direct gap by 0.18 eV, and may move the onsets by as much. The absorption at 589 nm could then be much stronger."]}, "run_times": {"this_property": ["HSE06 single point with band energies (6 atoms, 75 k-points, bands at 8 k-points): 30 s on 16 vCPUs (Intel Xeon).", "r²SCAN+rVV10 single point with independent-particle optics (6 atoms, 72 k-points, 77 bands, k·p interpolation between the k-points): 30 s on 4 vCPUs (AMD EPYC).", "r²SCAN+rVV10 single point with independent-particle optics (6 atoms, 72 k-points, 1 k-point for the optics, 19 empty bands): 23 s on 4 vCPUs (Intel Xeon).", "Together these used 12 vCPU-minutes."]}}